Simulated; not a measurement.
{"formula": "Yb2ZnSe4", "space_group": "Fd-3m", "property": "magnetic moments under pressure", "method": {"name": "r²SCAN+rVV10, from cells of slightly less and more volume with the shape and atoms relaxed, at 0 K", "program": "dft", "known_error": "In our tests of r²SCAN on three strongly magnetic metals, the net moment's fall with pressure was within 12% of the measured one in two of them, but three times too small in YFe₂, and in 29 crystals whose d ln m/d ln V was 1 or more, another meta-GGA found no magnetic order in half, and typically differed by a factor of two in the rest."}, "notes": ["The values leave out spin–orbit coupling.", "The remaining notes are on the crystal's structure and ground state.", "A real form can lie above another if it is made at high pressure or temperature. DFT can also misrank two forms, as r²SCAN puts rutile above anatase, and hcp Co above bcc.", "r²SCAN binds trivalent Yb too weakly, by about 0.6 eV for each Yb atom beyond its usual error, and divalent YbCl₂ by 0.4, in our tests against measurement. It also puts Yb's filled 4f levels too high, which narrows the gap of a compound of divalent Yb or closes it.", "r²SCAN+rVV10 can give a metal moments that are too large, or that the real one lacks, and can choose the wrong order."], "caution": "Some of these results are doubtful; see the notes after them.", "values": {"log_moment_slope_with_log_volume": -0.19, "hydrostatic_bulk_modulus_GPa": 61.6}, "structure": {"origin_choice": 2, "cell": {"a": 11.292}, "sites": [["Yb", "16c", 0, 0, 0], ["Zn", "8b", 0.375, 0.375, 0.375], ["Se", "32e", 0.2492, 0.2492, 0.2492]], "relaxed_in": "r²SCAN+rVV10", "starting_structure": "a calculated one from the Materials Project"}, "ground_state": {"method": "r²SCAN+rVV10", "program": "dft", "energy_above_hull_meV_per_atom": 95, "magnetic_order": "antiferromagnetic"}, "notes_on_the_results": {"notes": ["With 2% less and more volume (steps of 0.02 in ln V), and the shape and atoms relaxed, in the same magnetic order, the pressure changes by +1.29 and −1.18 GPa, which is a bulk modulus of 61.6 GPa.", "The integral of the spin density's size, which is 0.21 μB per atom, changes by +0.34% when squeezed and by −0.40% when stretched, so d ln m/d ln V is −0.19.", "Its elastic constants didn't settle whether the structure is mechanically stable, and these results are for it with its symmetry kept.", "The remaining notes are on the crystal's structure and ground state.", "Another structure of this formula, one built by analogy with a form of Yb₂ZnS₄, in space group Pnma, lies 10 meV per atom below the crystal.", "With an open 4f shell on Yb, the crystal may really have a gap: in our tests r²SCAN left none in NaYbS₂, to which HSE06 gave 2.2 eV.", "Spin–orbit coupling takes the ground state's density of states at the Fermi level from 0.38 to 0.55 per eV per atom. So large a change may come from a sharp peak, and is then unreliable."]}, "run_times": {"this_property": ["r²SCAN+rVV10 relaxation in a fixed cell, 5 runs (28 atoms, 150 k-points, spin-polarised): from 6.0 min (1 step) to 12 min (3 steps) on 16 vCPUs (AMD EPYC), summing to 49 min."]}}